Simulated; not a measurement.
{"material": "amorphous ZnZrO₃ on 4H-SiC", "family": "amorphous insulators on GaN and silicon carbide", "design": {"channel": "4H-SiC", "host": "Zr", "guest": "Zn", "share": 0.5, "nitrogen": 0}, "what": "one cell of amorphous ZnZrO₃", "formula": "Zn23Zr23O69", "method": "Quenched from the melt with the learned potential PET-MAD, which also gave the vibrations, and relaxed with its cell in r²SCAN (our DFT code). The gap with vibrations is from one snapshot, so its difference from the gap at rest is noisy. A gap is at Γ. It passes over one filled level for every 20 anions, and up to as many empty ones that are spread over fewer than ten atoms. The optical permittivity is from r²SCAN in VASP.", "check_against_measurements": {"summary": "Barriers for holes were compared with 18 photoemission values from three groups, mostly of simple oxides on GaN. A change of insulator within one group's values was 0.63 eV off, against 1.03 eV for predicting no change, but among the metal oxides alone it was hardly better than predicting no change. Barriers for electrons failed the same check (1.6 eV off, no better than no change), and oxynitrides, the interface's own dipole and the other properties are unchecked.", "properties": {"barrier for holes": {"bar": "missed, with an error in a change of 0.63 eV, where 0.5 was allowed and predicting no change gives 1.03", "least_change_taken_as_resolved": "0.65 eV"}}, "failed": {"barrier for electrons": "an error in a change of 1.63 eV, against a bar of 0.50 and 1.60 for predicting no change"}}, "known_limit": "Against 12 measured cases on GaN and SiC, ten of this method's conduction edges were within about 0.8 eV, as often high as low. MgO's was about 3 eV too low, and that of an oxide of Al and Ti 1.5 eV too high. So a change in the barrier for electrons between insulators was no better than predicting none.", "caveats": ["By our own rule, a cell is partly crystallised if its cations' strongest Bragg peak is over half a perfect crystal's. Glassy ones have 0.15 to 0.4 of it, and some lie between.", "The hybrid's gaps of these glasses can miss those of real films by about 2 eV either way. Silica's is 9.9 eV against a measured 8.9 (Afanas'ev and Stesmans, 2000), and MgO's barriers on GaN are 2.3 eV for holes and 0.1 for electrons, against a measured 1.2 and 2.8 (Supardan and colleagues, 2019)."], "quench_ps": 15.0, "partly_crystallised": false, "density_g_cm3": 5.238, "optical_permittivity_zz": 4.15, "gap_ev": {"r2scan": 3.258, "hse06": 4.446, "dielectric_dependent_pbe0": 5.099, "dielectric_dependent_pbe0_with_vibrations": 5.004}, "cations": {"Zn": {"anions_around": 4.174, "median_bond_angstrom": 1.997}, "Zr": {"anions_around": 6.087, "median_bond_angstrom": 2.112}}, "largest_force_left_ev_angstrom": 0.04, "structure_from_learned_potential": {"lattice_angstrom": [[11.43, 0.0, 0.0], [0.0, 11.43, 0.0], [0.0, 0.0, 11.43]], "sites_fractional": [["Zr", 0.5169, 0.0831, 0.7309], ["Zn", 0.7723, 0.0426, 0.6269], ["Zn", 0.8594, 0.4065, 0.8803], ["Zn", 0.9654, 0.5793, 0.09], ["Zr", 0.6232, 0.8364, 0.86], ["O", 0.7596, 0.4329, 0.743], ["O", 0.0362, 0.9616, 0.0593], ["O", 0.5348, 0.4839, 0.911], ["Zr", 0.7597, 0.147, 0.9311], ["Zr", 0.4605, 0.0656, 0.3984], ["O", 0.1544, 0.2022, 0.8614], ["O", 0.1365, 0.1641, 0.1143], ["Zn", 0.3587, 0.8462, 0.9119], ["O", 0.3678, 0.252, 0.974], ["O", 0.3255, 0.0091, 0.0337], ["O", 0.5421, 0.9681, 0.1114], ["O", 0.0103, 0.762, 0.3669], ["O", 0.69, 0.859, 0.2904], ["O", 0.4986, 0.5744, 0.3772], ["Zn", 0.1502, 0.6317, 0.5968], ["O", 0.8474, 0.3601, 0.476], ["Zr", 0.1147, 0.8367, 0.7399], ["Zn", 0.9496, 0.372, 0.3266], ["Zn", 0.4611, 0.3868, 0.0265], ["O", 0.274, 0.1102, 0.4303], ["O", 0.8311, 0.127, 0.7647], ["Zr", 0.6867, 0.2445, 0.4701], ["O", 0.8352, 0.117, 0.4799], ["O", 0.9765, 0.3456, 0.7515], ["Zn", 0.0814, 0.7626, 0.9866], ["O", 0.1942, 0.8678, 0.9072], ["Zr", 0.5835, 0.4407, 0.7449], ["Zn", 0.6563, 0.5025, 0.428], ["O", 0.6521, 0.9514, 0.7107], ["O", 0.6591, 0.7704, 0.0278], ["O", 0.2181, 0.5962, 0.2733], ["O", 0.4418, 0.8894, 0.3559], ["Zr", 0.3826, 0.8832, 0.1804], ["O", 0.3484, 0.7579, 0.0608], ["Zr", 0.7116, 0.9189, 0.1244], ["O", 0.4339, 0.0228, 0.5716], ["Zn", 0.9245, 0.9335, 0.9137], ["O", 0.2319, 0.9194, 0.6351], ["Zn", 0.114, 0.5392, 0.862], ["Zr", 0.8885, 0.7328, 0.4942], ["O", 0.0565, 0.0677, 0.2995], ["O", 0.9706, 0.7493, 0.1204], ["O", 0.4749, 0.9324, 0.8311], ["O", 0.7594, 0.9471, 0.935], ["Zr", 0.7424, 0.3864, 0.1563], ["Zn", 0.4301, 0.3444, 0.5607], ["O", 0.4803, 0.7085, 0.8852], ["O", 0.2767, 0.7088, 0.5061], ["O", 0.6333, 0.0935, 0.3691], ["O", 0.0659, 0.4916, 0.5627], ["O", 0.3401, 0.1104, 0.7613], ["Zn", 0.772, 0.9876, 0.3791], ["Zr", 0.1639, 0.0523, 0.9675], ["O", 0.9708, 0.7837, 0.8482], ["O", 0.7297, 0.655, 0.4223], ["O", 0.8652, 0.6114, 0.6223], ["O", 0.2112, 0.8602, 0.2442], ["O", 0.7563, 0.0948, 0.0996], ["O", 0.4769, 0.2964, 0.7372], ["O", 0.0699, 0.1315, 0.6047], ["Zr", 0.351, 0.4953, 0.3049], ["O", 0.2634, 0.4602, 0.8402], ["O", 0.6106, 0.4005, 0.5567], ["Zn", 0.662, 0.8025, 0.6167], ["Zr", 0.2115, 0.1818, 0.2746], ["Zn", 0.2609, 0.6206, 0.1063], ["O", 0.9429, 0.1471, 0.9631], ["O", 0.3237, 0.4558, 0.4781], ["O", 0.2635, 0.2807, 0.6272], ["O", 0.7057, 0.7203, 0.7609], ["O", 0.4893, 0.2428, 0.4372], ["O", 0.3844, 0.0971, 0.2317], ["Zn", 0.1877, 0.7347, 0.3663], ["Zr", 0.5769, 0.7459, 0.3625], ["Zn", 0.4146, 0.6069, 0.5339], ["Zr", 0.0293, 0.8721, 0.2273], ["O", 0.941, 0.5489, 0.8999], ["O", 0.5016, 0.7358, 0.2042], ["O", 0.0294, 0.7675, 0.6017], ["Zr", 0.9014, 0.4417, 0.6202], ["O", 0.6605, 0.3645, 0.3181], ["O", 0.8739, 0.253, 0.2292], ["O", 0.5808, 0.1332, 0.9029], ["O", 0.3235, 0.3272, 0.2611], ["O", 0.1252, 0.5999, 0.0212], ["O", 0.768, 0.3189, 0.9874], ["O", 0.4649, 0.5521, 0.6801], ["Zn", 0.37, 0.852, 0.5526], ["Zn", 0.8615, 0.6628, 0.795], ["Zn", 0.9989, 0.1439, 0.446], ["Zr", 0.9441, 0.1204, 0.1481], ["O", 0.1992, 0.6724, 0.7604], ["O", 0.892, 0.477, 0.1986], ["O", 0.0529, 0.0004, 0.811], ["O", 0.8718, 0.9648, 0.2284], ["O", 0.6374, 0.1636, 0.6175], ["O", 0.5199, 0.7662, 0.5368], ["O", 0.4047, 0.5189, 0.1239], ["Zn", 0.3623, 0.6007, 0.8069], ["Zn", 0.1745, 0.3726, 0.5121], ["O", 0.556, 0.2703, 0.121], ["O", 0.6563, 0.529, 0.1153], ["Zn", 0.4997, 0.2873, 0.2754], ["Zr", 0.533, 0.6369, 0.0493], ["Zr", 0.4704, 0.1261, 0.049], ["Zr", 0.3033, 0.2926, 0.8105], ["Zr", 0.2496, 0.0955, 0.6055], ["Zr", 0.0021, 0.1715, 0.7672], ["O", 0.095, 0.2907, 0.3797], ["O", 0.7956, 0.8762, 0.5262]]}, "structure_after_r2scan": {"lattice_angstrom": [[11.204, -0.233, 0.09], [-0.233, 11.622, -0.082], [0.09, -0.082, 11.462]], "sites_fractional": [["Zr", 0.5166, 0.077, 0.7341], ["Zn", 0.7713, 0.0484, 0.629], ["Zn", 0.8693, 0.415, 0.8789], ["Zn", 0.0217, 0.5837, 0.1632], ["Zr", 0.624, 0.8393, 0.8613], ["O", 0.7561, 0.4137, 0.7487], ["O", 0.0335, 0.9625, 0.0643], ["O", 0.5495, 0.4909, 0.916], ["Zr", 0.7625, 0.1551, 0.9381], ["Zr", 0.4602, 0.0654, 0.3966], ["O", 0.156, 0.2001, 0.8641], ["O", 0.1405, 0.1638, 0.117], ["Zn", 0.3544, 0.8403, 0.9186], ["O", 0.3728, 0.2528, 0.9731], ["O", 0.3225, 0.0119, 0.0351], ["O", 0.5363, 0.9685, 0.1045], ["O", 0.0065, 0.7668, 0.3721], ["O", 0.6797, 0.8621, 0.2867], ["O", 0.4909, 0.5734, 0.3644], ["Zn", 0.1434, 0.6365, 0.5962], ["O", 0.8515, 0.3478, 0.4894], ["Zr", 0.111, 0.8371, 0.743], ["Zn", 0.9566, 0.3649, 0.3462], ["Zn", 0.4714, 0.3859, 0.0262], ["O", 0.2735, 0.1086, 0.431], ["O", 0.8252, 0.1287, 0.7713], ["Zr", 0.6889, 0.2437, 0.4741], ["O", 0.8343, 0.1129, 0.483], ["O", 0.9826, 0.3328, 0.7471], ["Zn", 0.0865, 0.752, 0.9884], ["O", 0.1906, 0.8727, 0.9028], ["Zr", 0.5845, 0.448, 0.7421], ["Zn", 0.6524, 0.5071, 0.4285], ["O", 0.6508, 0.9514, 0.709], ["O", 0.6699, 0.772, 0.0273], ["O", 0.1937, 0.5861, 0.257], ["O", 0.4374, 0.8904, 0.3515], ["Zr", 0.3738, 0.8831, 0.1763], ["O", 0.2993, 0.7684, 0.0676], ["Zr", 0.7068, 0.9246, 0.1244], ["O", 0.4326, 0.0197, 0.5696], ["Zn", 0.9226, 0.9288, 0.9209], ["O", 0.2195, 0.9159, 0.6226], ["Zn", 0.118, 0.5384, 0.8455], ["Zr", 0.8739, 0.7276, 0.488], ["O", 0.0557, 0.0696, 0.3012], ["O", 0.9995, 0.7452, 0.1359], ["O", 0.4718, 0.9254, 0.8304], ["O", 0.756, 0.9555, 0.9364], ["Zr", 0.7624, 0.392, 0.1671], ["Zn", 0.4291, 0.3444, 0.5559], ["O", 0.4762, 0.709, 0.9033], ["O", 0.2703, 0.702, 0.4924], ["O", 0.6361, 0.0951, 0.3688], ["O", 0.0678, 0.4915, 0.5625], ["O", 0.3402, 0.1097, 0.7612], ["Zn", 0.7683, 0.9841, 0.3825], ["Zr", 0.1622, 0.0522, 0.967], ["O", 0.9674, 0.7811, 0.8614], ["O", 0.7186, 0.6602, 0.4039], ["O", 0.8343, 0.5949, 0.5957], ["O", 0.2101, 0.8728, 0.2639], ["O", 0.7546, 0.0993, 0.1041], ["O", 0.4783, 0.3065, 0.7429], ["O", 0.07, 0.1234, 0.6071], ["Zr", 0.3365, 0.4968, 0.3012], ["O", 0.2692, 0.4618, 0.8373], ["O", 0.6079, 0.4042, 0.5552], ["Zn", 0.6498, 0.8079, 0.6132], ["Zr", 0.2155, 0.1806, 0.2772], ["Zn", 0.2671, 0.6054, 0.0823], ["O", 0.9467, 0.1427, 0.9661], ["O", 0.323, 0.4549, 0.4745], ["O", 0.2674, 0.2774, 0.6286], ["O", 0.704, 0.7295, 0.7554], ["O", 0.4909, 0.2407, 0.4365], ["O", 0.3865, 0.1026, 0.2319], ["Zn", 0.1807, 0.728, 0.3552], ["Zr", 0.564, 0.7461, 0.3521], ["Zn", 0.41, 0.6058, 0.5332], ["Zr", 0.0309, 0.8818, 0.2358], ["O", 0.9528, 0.5426, 0.807], ["O", 0.4879, 0.7367, 0.1899], ["O", 0.0072, 0.751, 0.62], ["Zr", 0.9033, 0.4423, 0.6318], ["O", 0.6694, 0.3669, 0.3222], ["O", 0.8837, 0.2565, 0.2304], ["O", 0.5815, 0.1326, 0.9039], ["O", 0.329, 0.3304, 0.26], ["O", 0.1157, 0.5837, 0.0119], ["O", 0.7915, 0.3273, 0.9963], ["O", 0.4693, 0.5614, 0.6785], ["Zn", 0.3595, 0.8516, 0.537], ["Zn", 0.8683, 0.6783, 0.7618], ["Zn", 0.0015, 0.1427, 0.4521], ["Zr", 0.9454, 0.1209, 0.1512], ["O", 0.2072, 0.6808, 0.7552], ["O", 0.9094, 0.4806, 0.2319], ["O", 0.0498, 0.9976, 0.8096], ["O", 0.8679, 0.9655, 0.2285], ["O", 0.6339, 0.1651, 0.6198], ["O", 0.5104, 0.7658, 0.5279], ["O", 0.4064, 0.5195, 0.1198], ["Zn", 0.3654, 0.6091, 0.8045], ["Zn", 0.1742, 0.3702, 0.5245], ["O", 0.5623, 0.2752, 0.1216], ["O", 0.6766, 0.5309, 0.1226], ["Zn", 0.5055, 0.2975, 0.2786], ["Zr", 0.5558, 0.6279, 0.0502], ["Zr", 0.4701, 0.1301, 0.0529], ["Zr", 0.305, 0.2952, 0.8132], ["Zr", 0.2501, 0.0911, 0.6054], ["Zr", 0.0019, 0.1673, 0.7697], ["O", 0.1027, 0.286, 0.3878], ["O", 0.7898, 0.8712, 0.5213]]}, "run_times": ["r²SCAN and HSE06 on the channel's crystal in our DFT code (8 atoms): 8 s on 16 vCPUs (Intel Xeon).", "melt, quench and vibrations of the glass with PET-MAD, 6 runs (115 atoms): 921 to 3,405 s each on 4 vCPUs (AMD EPYC, Intel Xeon).", "r²SCAN relaxation of the glass in our DFT code, 6 runs (115 atoms): 281 to 724 s each on 16 vCPUs (Intel Xeon).", "levels of the glass in our DFT code, once with HSE06 and twice with dielectric-dependent PBE0, 6 runs (115 atoms): 456 to 703 s each on 16 vCPUs (Intel Xeon).", "melt and quench of the insulator on the channel with PET-MAD, 10 runs (285 atoms): 1,230 to 1,763 s each on 16 vCPUs (AMD EPYC).", "r²SCAN relaxation of the stack in our DFT code, 10 runs (381 atoms): 148 to 641 s each on 16 vCPUs (AMD EPYC, Intel Xeon)."]}